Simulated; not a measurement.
{"formula": "Cs2RbSnF6", "space_group": "R-3m", "property": "Bader charges", "method": {"name": "r²SCAN, with Bader's analysis of the density", "program": "our DFT code", "known_error": "In our tests on over 100 crystals, our DFT code's and VASP's mean charges of an element differed by 0.01 e in the median, and by about 0.3 e at most, in perchlorates, where our DFT code's match a calculation with all the electrons."}, "notes": ["Sites are numbered by element in the order of the structure's list, and are given only where an element's atoms differ by 0.05 e or more.", "A Bader charge is not an oxidation state: in a salt it's usually smaller, and in an alloy it also counts how the atoms share the space.", "Our own script averages the atoms' charges, and gives any maximum of the density on a bond between two like atoms of a non-metal or metalloid to those atoms.", "The values leave out spin–orbit coupling.", "The remaining notes are on the crystal's structure and ground state.", "The gap of a halide in r²SCAN is typically 25 to 35% too narrow, by our tests."], "values": {"mean_charges_e": {"Cs": 0.92, "Rb": 0.9, "Sn": 2.22, "F": -0.82}, "charges_of_unlike_sites_e": {"Sn1": 2.83, "Sn2": 1.6, "F1": -0.79, "F2": -0.86}, "mean_basin_volumes_Å3": {"Cs": 39.1, "Rb": 24.9, "Sn": 13.9, "F": 18.4}}, "structure": {"cell": {"a": 6.829, "c": 34.97}, "sites": [["Cs", "6c", 0, 0, 0.1414], ["Cs", "6c", 0, 0, 0.2656], ["Rb", "6c", 0, 0, 0.4028], ["Sn", "3a", 0, 0, 0], ["Sn", "3b", 0, 0, 0.5], ["F", "18h", 0.1356, 0.8644, 0.0328], ["F", "18h", 0.1627, 0.8373, 0.4595]], "relaxed_in": "r²SCAN", "starting_structure": "a calculated one from the Alexandria database"}, "ground_state": {"method": "r²SCAN", "program": "our DFT code", "energy_above_hull_meV_per_atom": 69, "magnetic_order": "none"}, "notes_on_the_results": {"notes": ["The basins leave out 3% of the cell, where the density is under 0.001 electrons per bohr³."]}, "run_times": {"this_property": ["Our DFT code, r²SCAN single point with Bader charges (20 atoms, 108 k-points): 48 s on 4 vCPUs (Intel Xeon)."]}}